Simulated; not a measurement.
{"formula": "BaSrMgNbO6", "space_group": "F-43m", "property": "magnetic ordering temperature, exchange couplings and magnons", "method": {"name": "r²SCAN linear response, with a classical Monte Carlo", "program": "The DFT code and UppASD 6.0.2"}, "notes": ["These values belong to the calculated collinear order, which may well not be the real one, and another order would have others.", "The spins are turned slightly, with all the electrons free to relax, and the energy is mapped on E = −Σ J e·e over pairs of unit vectors, so a positive J favours parallel spins.", "The Curie–Weiss temperature is much rougher than an ordering temperature, and can have the wrong sign where couplings compete.", "A coupling's neighbours are the number of such pairs that an atom of its first site has, on average.", "The remaining notes are on the crystal's structure and ground state.", "r²SCAN can give a metal moments that are too large, or that the real one lacks, and can choose the wrong order."], "caution": "Some of these results are doubtful; see the notes after them.", "values": {"curie_temperature_K": 123, "mean_field_temperature_K": 172, "curie_weiss_temperature_K": 172, "model_keeps_the_order": true, "magnon_bandwidth_meV": 854, "spin_wave_stiffness_meV_Å2": 557, "exchange_stiffness_pJ_per_m": 1.7, "mean_spins_with_what_they_induce_μB": {"O": 0.17}, "chief_couplings": [{"pair": "O–O", "distance_Å": 2.8, "neighbours": 4, "J_meV": 5.44}, {"pair": "O–O", "distance_Å": 2.93, "neighbours": 4, "J_meV": 3.38}, {"pair": "O–O", "distance_Å": 3.97, "neighbours": 1, "J_meV": 4.35}, {"pair": "O–O", "distance_Å": 4.05, "neighbours": 4, "J_meV": 1.9}, {"pair": "O–O", "distance_Å": 4.14, "neighbours": 1, "J_meV": 0.56}, {"pair": "O–O", "distance_Å": 4.96, "neighbours": 16, "J_meV": -1.0}, {"pair": "O–O", "distance_Å": 5.73, "neighbours": 8, "J_meV": 1.57}, {"pair": "O–O", "distance_Å": 5.73, "neighbours": 4, "J_meV": 0.28}]}, "structure": {"cell": {"a": 8.106}, "sites": [["Ba", "4a", 0, 0, 0], ["Sr", "4b", 0.5, 0.5, 0.5], ["Mg", "4c", 0.25, 0.25, 0.25], ["Nb", "4d", 0.75, 0.75, 0.75], ["O", "24g", 0.5054, 0.25, 0.25]], "relaxed_in": "r²SCAN", "starting_structure": "a calculated one from the Alexandria database"}, "ground_state": {"method": "r²SCAN", "program": "dft", "energy_above_hull_meV_per_atom": 94, "magnetic_order": "ferromagnetic"}, "notes_on_the_results": {"notes": ["No d or f shell in it has a moment of over 0.25 μB, so the model takes the atoms with the largest moments for its spins. Such moments needn't act as rigid spins, so its temperatures may be far off.", "An oxide or a halide without a gap is often a false metal, whose couplings can be far from the real crystal's.", "In this calculation it is a metal.", "All of one atom's couplings add up to: O +44.6 meV. The model fades them out between 12 and 24 Å, and each sum is of the faded ones, though the chief couplings are given whole.", "In the model this order is stable against every small turn, so no spiral, canting or other order lies lower.", "Moments this small change their size as they turn, which the model leaves out, so the temperatures may be wrong by a factor of two or more. Couplings that oppose this order cancel 38% of those that favour it. The Monte Carlo's figure is sensitive to errors in that share.", "The magnons are from linear spin-wave theory without anisotropy. The higher magnons would be broadened by the electrons' spin flips. The model holds these small moments at a fixed size, so its magnons may be far off.", "The response is on a k-mesh of 729 points, with a smearing of 0.1 eV.", "A metal's distant couplings converge slowly. In our test on 142 metals of up to 16 atoms, by the force theorem, a k-mesh 1.5 times as fine, with the couplings faded out by 36 Å, changed the mean-field temperature by a median 1%. It changed those stiffnesses and magnon speeds that we would give as values by a median 3%, and one in ten by over 14%, and it reversed the order's stability against small turns in 9 of the metals.", "The remaining notes are on the crystal's structure and ground state.", "The crystal's carriers and moments are those of holes in its anions' p bands. A functional without exact exchange spreads such holes too far, and so can a hybrid on the same symmetric structure. A real crystal would probably trap them, on single anions or in bonds between two, and not be a magnetic metal."]}, "run_times": {"this_property": ["r²SCAN single point (10 atoms, 5×5×5 k-mesh, spin-polarised, light settings): 12 s on 4 vCPUs (Intel Xeon).", "r²SCAN single point with exchange couplings (10 atoms, 9×9×9 k-mesh, spin-polarised): 6.2 min on 4 vCPUs (Intel Xeon).", "UppASD, classical Heisenberg Monte Carlo temperature scan with the model's ground state and spin waves (6 spins and 7,866 couplings per cell, supercells of some thousands of spins): 6.9 min on 4 vCPUs (AMD EPYC).", "Together these used 53 vCPU-minutes."]}}